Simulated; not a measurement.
{"film": "amorphous In–Ga–Zn oxide (In:Ga:Zn = 5:1:3)", "defect": "an oxygen vacancy", "series": "Oxygen vacancies in amorphous In–Ga–Zn oxide (In:Ga:Zn = 5:1:3), from site to site", "method": "Plane-wave PAW DFT in our DFT code, at the one k-point (¼, ¼, ¼) and at the film's own fixed lattice. r²SCAN found the structures, with the middle of a smooth cutoff at 330 eV in the searches and then at 540 eV. HSE06, DD-PBE0 and HISS are single points at those structures, at 510 eV. DD-PBE0 has 1/ε∞ = 0.255 of exact exchange, by the film's calculated ε∞, and HISS is a double range-separated hybrid. An even number of electrons was relaxed without spin, and then tested for a lower magnetic state in r²SCAN, but in the hybrids only at saddles with a narrow gap. \"HSE06, relaxed\" is no single point, but has each structure converged again in HSE06. At each charge DFT relaxed starting structures about the site, and for a full shell that stayed there a learned potential proposed more. The lowest form at the site was taken, which needn't be the lowest in the cell. Where hops were searched, it then settled, step by step, into any lower minimum that it reaches with its electrons kept, either over less than 0.2 eV or, if that minimum is no hop away, by a way no higher than its lowest hop. Values are for the settled form unless they say otherwise. A vacancy lies at that O site of the perfect film which is left over when all O are matched to those by the least movement, so it can move while trapped electrons stay on some of the same metals. An ionised one often settles at another site, and its main level then includes that move. Annealing, which wasn't done, would let an ionised one find lower sites and the glass close up further about it, and so raise its levels. A formation energy has the Fermi level at the conduction edge, counts O from ½O₂ and H from ½H₂ at rest, and has Kumagai and Oba's correction for a charge's images. A level (q/q′) is the Fermi level at which those charges tie. Levels are counted from the same method's conduction edge in the perfect cell, with its atoms at rest, so a negative one is in the gap and a positive one in the band. That edge is at Γ, from a 2×2×2 mesh. Electrons that spread over more than a quarter of the atoms are the band's, and give no value. Atoms' shares and charges, lengths and harmonic wavenumbers are r²SCAN's. A free energy adds the ideal gas and three modes for each atom that comes or goes, and no other change in the film's vibrations or edges. To see whether the glass itself had relaxed, each full shell's form was undone, with any missing O put back in the best of up to 25 holes. A form one hop away wasn't, and may include such a gain. It's the end of one of the lowest few hops, and others may end lower. In, Ga and Zn count as bonded to O within 2.65, 2.35 and 2.5 Å, and to H within 2.45, 2.2 and 2.25. A bond to O is broken or made if it passes that by 0.15 Å on both sides. Coordinates are in Å from the O, the vacant site, the H or the middle of two H.", "film's_making": "The film is modelled by 6 cubic, periodic and stoichiometric cells of 168 atoms, with no surface and no hydrogen of their own. A learned potential cooled each from a melt, at 10 K/ps from 1,900 to 700 K, at no pressure. 2 more of this film's cells were dropped for beginning to crystallise. r²SCAN relaxed the cells to zero pressure, though a cube keeps a shear stress of about 1 GPa, and aged them: it put a vacancy (neutral, and +2) or a proton at each O, or a hydride beside each metal atom, relaxed, undid that and relaxed again, and kept any form that was over 0.04 eV lower with no O–O or metal–metal bond. A wider search can still find lower ones. A sputtered or ALD film isn't made so, and its structure may differ.", "known_errors": "At 34 sites r²SCAN's search was repeated with twice the effort and another seed. Of their 60 forms, 49 kept their energy within 0.05 eV. Seven came out lower, by up to 0.4 eV (about 30% of r²SCAN's gap), and four higher, by up to 0.75. Forms in five compositions were relaxed again in cells eight times as large, in r²SCAN at the lower cutoff and with no new search. Some bare vacancies then gave their electrons to the band, and fell by 0.4 to 1.5 eV (30% of r²SCAN's gap or more), so the small cell can hold forms that a film wouldn't. They were all three neutral ones whose filled level lay within 0.3 eV of the conduction edge, three of 13 from there to 0.7, and seven of nine at +1 within 0.6, but none of 13 deeper forms. With electrons kept at the defect, 39 levels moved by 0.05 eV (root mean square; 4% of that gap), and 81 formation energies by 0.06, but 20 others, in which more than five atoms move over 0.5 Å, by 0.18 (15%). At the same structures, 16 r²SCAN levels differed in VASP by 0.04 eV, and 40 formation energies by 0.07 (root mean squares; 3 and 5% of the gap). From each method's conduction edge, 29 levels lay on average 0.57 eV higher in r²SCAN than in the RPA with G₀W₀'s edge, and 0.40 higher in HSE06 (19 and 14% of G₀W₀'s gap). DD-PBE0's and HISS's differed from the RPA's by 2 and 5% of it (root mean squares), though their gaps are 17% wider. Where the ionised vacancy barely stays at its site, how far it settles depends on the search. ", "lab_check": "We found no measured thermodynamic level or formation energy of this defect in an amorphous film, so those and their trends with composition are unchecked. In crystalline ZnO, each method makes the vacancy deep, with no stable +1 charge, as is observed. Its filled level's depth there was 32% (1.0 eV) less than its absorption peak's energy in HSE06, which misses our bar of 0.8 eV, and 9 to 11% less in DD-PBE0 and HISS. With no bar set, 53 neutral vacancies' filled levels in amorphous InGaZnO₄ were compared with the mean optical depths of states in two sorts of transistor, which were put down to vacancies only by comparison with DFT. On average HSE06's were 17 and 31% too shallow, DD-PBE0's 36 and 13% too deep, and HISS's within 15%. HSE06's gap of amorphous InGaZnO₄ is 21% under measured ones, and DD-PBE0's and HISS's are 8 to 9% over.", "cell": {"atoms": "In40 Ga8 Zn24 O96", "side_Å": 12.89, "film's_density_g/cm³": 6.31}, "site": "cell 6, site 143 (In2Zn2), an O that was chosen at random, apart from its cell's others, but its defect then led to a lower form of the cell, in which it needn't be a typical one", "that_O_in_the_perfect_film": {"its_metals_(and_how_many_O_each_has)": "Zn at 2.03 Å (4 O), In at 2.12 Å (5 O), In at 2.18 Å (6 O), Zn at 2.31 Å (5 O)", "Bader_charge_e": -1.27, "electron's_potential_energy_over_the_mean_at_O_eV": 0.46, "atoms_within_3.5_Å_xyz": "O 0.00 0.00 0.00; Zn 1.13 -0.87 -1.45; In -1.55 0.92 -1.11; In 1.27 0.78 1.59; Zn -0.40 -2.17 0.69; O 0.95 -1.55 2.00; O 0.67 0.74 -2.55; O -0.02 -2.59 -1.26; Zn 1.21 2.24 -1.36; O 2.35 1.73 0.11; O -2.29 -1.92 0.29; O -0.64 2.87 -0.64; O -0.06 0.53 3.24; O -2.35 -0.60 -2.44"}, "cell's_gap_eV": {"r²SCAN": 1.03, "HSE06": 2.07, "DD-PBE0": 2.8, "HISS": 2.97, "HSE06, relaxed": 2.11}, "calculated_static_permittivity_in_the_correction": 14.3, "charges": [{"charge": "+2", "starting_structures": "27", "film's_change": {"furthest_move": "Zn by 1.32 Å", "move_over_0.5_Å": "1 Zn and 5 O", "bonds_broken": "1 In–O and 1 Zn–O", "bonds_made": "1 In–O, 1 Ga–O and 2 Zn–O"}, "atoms_within_3.5_Å_xyz": "O -1.86 -1.15 0.08; In -1.79 0.81 -1.19; In 1.41 0.81 1.85; O 2.21 1.18 0.00; Zn -0.32 -2.41 0.64; O 0.93 -1.43 1.88; O 0.80 0.67 -2.42; O -0.73 2.57 -0.56; Zn 2.27 -0.20 -1.52; Zn 1.06 2.29 -1.30; O -0.16 -2.82 -1.24; O -0.01 0.54 3.35", "formation_energy_eV": {"r²SCAN": 2.07, "HSE06": 2.2, "DD-PBE0": 2.86, "HISS": 3.25, "HSE06, relaxed": 2.25}, "of_which_the_images'_correction_in_r²SCAN_eV": 0.39, "a_lower_form_one_hop_away": {"hop": "the vacancy moves", "barrier_in_r²SCAN_eV": 0.81, "formation_energy_eV": {"r²SCAN": 1.32, "HSE06": 1.31, "DD-PBE0": 1.96, "HISS": 2.16, "HSE06, relaxed": 1.37}}}, {"charge": "+1", "starting_structures": "3, of which 3 gave electrons to the conduction band", "no_form": "r²SCAN found none here, and the hybrids weren't tried."}, {"charge": "0", "starting_structures": "39, of which 36 gave electrons to the conduction band", "no_form": "Its form gave its electrons to the conduction band at the full cutoff."}], "level_(+2/0)_from_the_conduction_edge_eV": "None is given: in r²SCAN the lowest form that held further electrons lost them when relaxed further, so there it's probably a shallow donor.", "notes": ["Adding this defect and undoing it lowered the cell by 0.11 eV in r²SCAN, so the search began again from the lower cell, in which the chosen O may have moved, and all values are counted from that.", "At charge +2, the film doesn't go back once the defect is undone, but in r²SCAN stays 0.07 eV over where it began."], "note_on_the_runs": "A run of rough relaxations has up to four, with the time of all and the steps of the longest.", "run_times": ["rough r²SCAN relaxations of a search, in our DFT code, 75 runs (167 to 168 atoms): 57 to 834 s each on 8 vCPUs (AMD EPYC, Intel Xeon).", "relaxations with a learned potential, and not DFT, 4 runs (167 atoms): 7 to 10 s each on one shared H100.", "r²SCAN relaxation and single point, in our DFT code, 5 runs (167 to 168 atoms): 242 to 475 s each on 8 vCPUs (AMD EPYC).", "single points in HSE06, DD-PBE0, HISS, with the search for lower states, in our DFT code, 3 runs (167 to 168 atoms): 38 to 44 s each on one H200.", "HSE06 relaxation and single point, in our DFT code, 3 runs (167 to 168 atoms): 20 to 31 s each on one H200.", "the molecule O₂ in each method, in our DFT code (2 atoms): 43 s on one H200.", "r²SCAN force constants by finite differences, in our DFT code (168 atoms): 281 s on 8 vCPUs (AMD EPYC).", "single points in r²SCAN, HSE06, DD-PBE0, HISS, with the search for lower states, in our DFT code (168 atoms): 120 s on one H200.", "single points in HSE06, with the search for lower states, in our DFT code (168 atoms): 37 s on one H200."]}